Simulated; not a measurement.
{"formula": "BaCd2As2", "space_group": "P-3m1", "property": "point defect", "of": {"defect": "As on Cd's site"}, "method": {"name": "r²SCAN+rVV10 supercell at one k-point, searched from several starting structures in PBEsol, corrected for its size, and set against HSE06's band edges", "program": "VASP 6.6.1, with our DFT code for the band edges and the permittivity, and pydefect 0.10.1 for the correction"}, "notes": ["Charges from +3 to +1 were calculated, in a supercell of 50 atoms whose images lie 11.0 Å apart. There, at one mean-value k-point, away from Γ, VASP relaxed ten defect structures with PBEsol, and then, with r²SCAN+rVV10, the best at each charge that the defect held. A relaxation stops, often at its first step in the second functional, once it is predicted to gain under 4 meV more in the first or 8 meV in the second, and that gain is counted. One that runs out of steps may have up to 50 meV left. The size correction (after Kumagai and Oba) uses a static permittivity of 19 to 23 by axis.", "Only the nearest neighbours are listed, so longer bonds may be left out."], "caution": "Some of these results are doubtful; see the notes after them.", "structure": {"cell": {"a": 4.521, "c": 7.688}, "sites": [["Ba", "1a", 0, 0, 0], ["Cd", "2d", "1/3", "2/3", 0.3708], ["As", "2d", "1/3", "2/3", 0.7367]], "relaxed_in": "r²SCAN+rVV10", "starting_structure": "a calculated one from the Materials Project"}, "values": {"host_band_gap_eV": 0.98, "stable_charges": [1, 0], "further_charges_may_be_stable": true, "transition_levels": [{"charges": "+1/0", "above_valence_band_eV": 0.98, "below_conduction_band_eV": 0.01, "kind": "shallow donor"}], "formation_energy_with_fermi_level_at_valence_band_top_eV": {"+1": 0.76, "0": 1.74}, "formation_energy_with_fermi_level_in_mid_gap_eV": 1.26, "growth_for_these_energies": {"favours_the_defect": "most", "chemical_potentials_from_elements_at_0_K_eV": {"As": -0.04, "Cd": -0.43}, "in_equilibrium_with": ["solid BaAs₃ from the Materials Project", "solid Ba₃As₁₄ from the Materials Project"]}, "opposite_growth": {"chemical_potentials_from_elements_at_0_K_eV": {"As": -1.02, "Cd": -0.06}, "in_equilibrium_with": ["solid BaCd₁₁ from the Materials Project", "solid Ba₂CdAs₂ from the Materials Project"], "adds_to_formation_energy_eV": 1.36}}, "ground_state": {"method": "r²SCAN+rVV10", "program": "our DFT code", "energy_above_hull_meV_per_atom": 0, "magnetic_order": "none"}, "notes_on_the_results": {"notes": ["Aligned by the mean electrostatic potential, HSE06's valence-band top lies 0.16 eV below r²SCAN+rVV10's, and its conduction-band bottom 0.15 eV above r²SCAN+rVV10's, whose gap is 0.68 eV with the supercell's settings. Unless it is said below, a deep level stays put while those edges move, so its depth changes by that edge's shift.", "The level (+1/0) is shallow: no supercell had that charge, and a hydrogen-like model with a calculated band mass of 0.12 free-electron masses binds it by under 0.01 eV.", "At a charge of +1, it has 4 As at 2.63 to 2.70 Å and 3 Cd at 3.34 Å, where Cd had 4 As at 2.74 to 2.81 Å and 3 Cd at 3.28 Å.", "No run was made at a charge of 0, so a deeper state there isn't ruled out. No run was made at a negative charge, since the search stops where PBEsol shows no level of the defect's own for more electrons, so such a state isn't ruled out.", "The remaining notes are on the crystal's structure and ground state.", "Learned potentials relaxed some other structures of this formula and put them higher, and DFT didn't calculate them, so one may still be lower.", "At its size, the gap in r²SCAN+rVV10 is typically 20 to 40% too narrow, by our tests, and can be under half the real one."], "on_the_method": {"known_error": "This sort of defect wasn't checked systematically, but donors' levels deeper than 0.1 eV were 0.4 eV from measured ones on average, and anion vacancies' 0.6 eV; formation energies were 0.5 eV off for Schottky and Frenkel pairs, nearly all in halides, and a like calculation of neutral oxygen vacancies was 0.8 eV off."}}, "run_times": {"this_property": ["Our DFT code, r²SCAN single point, 2 runs (5 atoms): 4 s (75 k-points) and 6 s (320 k-points) on 4 vCPUs (AMD EPYC).", "Our DFT code, r²SCAN single point with band energies, 5 runs (5 atoms, 196 k-points): from 5 s (bands at 6 k-points) to 11 s (bands at 118 k-points) on 4 vCPUs (AMD EPYC), summing to 35 s.", "Our DFT code, HSE06 single point with band energies (5 atoms, 144 k-points, bands at 1 k-point): 22 s on 16 vCPUs (AMD EPYC).", "Our DFT code, r²SCAN single point with band energies (5 atoms, 196 k-points, bands at 4 k-points): 13 s on 4 vCPUs (Intel Xeon).", "Our DFT code, r²SCAN DFPT Γ-point phonons, permittivity and Born charges with their ground state (5 atoms, 320 k-points, 845-point k-mesh for the density and further k-points of its own for the field's response): 42 s on 16 vCPUs (AMD EPYC).", "pydefect, finite-size charge corrections, 11 runs: 2 to 3 s each on 4 vCPUs, summing to 27 s.", "Its runs, timed or not, include those on the perfect crystal, and any on an element, but not those behind its hull of competing phases."]}}